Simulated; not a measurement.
{"formula": "HfZr2Rh2CuAl3", "space_group": "Amm2", "property": "electric field gradients and quadrupole couplings", "method": {"name": "r²SCAN", "program": "dft", "known_error": "In our tests on 74 crystals, 83 quadrupole couplings of various elements lay typically 10% from the measured ones, and within 25% four times in five, though small ones can be far off."}, "notes": ["The gradients are for atoms at rest. Vzz is the tensor's principal value of largest size. A coupling is the size of eQVzz/h, for the isotope's tabulated quadrupole moment Q (Stone, IAEA, INDC(NDS)-0833, 2021). A site's number counts its element's sites in the structure's order.", "Spin–orbit coupling is left out, which can move the gradients at and beside Hf. In our tests it moved some heavy elements' by next to nothing, and Bi's in Bi₂Se₃ by over half."], "caution": "Some of these results are doubtful; see the notes after them.", "structure": {"cell": {"a": 3.396, "b": 12.408, "c": 7.186}, "sites": [["Hf", "2a", 0, 0, 0], ["Zr", "4d", 0, 0.202, 0.3949], ["Rh", "4e", 0.5, 0.1652, 0.0961], ["Cu", "2a", 0, 0, 0.5973], ["Al", "2b", 0.5, 0, 0.3427], ["Al", "4e", 0.5, 0.1265, 0.7244]], "relaxed_in": "r²SCAN", "starting_structure": "a calculated one from the Open Quantum Materials Database"}, "values": {"sites": {"Hf": {"Vzz_1e21_V_per_m2": 16.1, "asymmetry": 0.04, "isotope": "177Hf", "quadrupole_coupling_size_MHz": 1310, "highest_NQR_line_MHz": 281}, "Zr": {"Vzz_1e21_V_per_m2": 5.79, "asymmetry": 0.07, "isotope": "91Zr", "quadrupole_coupling_size_MHz": 24.7, "highest_NQR_line_MHz": 7.39}, "Rh": {"Vzz_1e21_V_per_m2": 16.8, "asymmetry": 0.03}, "Cu": {"Vzz_1e21_V_per_m2": 3.92, "asymmetry": 0.06, "Vzz_axis": "along a", "isotope": "63Cu", "quadrupole_coupling_size_MHz": 20.9, "highest_NQR_line_MHz": 10.4}, "Al1": {"Vzz_1e21_V_per_m2": -1.69, "asymmetry": 0.91, "isotope": "27Al", "quadrupole_coupling_size_MHz": 6.0, "highest_NQR_line_MHz": 1.61}, "Al2": {"Vzz_1e21_V_per_m2": 1.55, "asymmetry": 0.86, "isotope": "27Al", "quadrupole_coupling_size_MHz": 5.5, "highest_NQR_line_MHz": 1.49}}}, "ground_state": {"method": "r²SCAN", "program": "dft", "energy_above_hull_meV_per_atom": 9, "magnetic_order": "none"}, "notes_on_the_results": {"notes": ["By Löwdin's projections, Cu's d orbitals hold 9.67 electrons, and dxy + dx²−y² − (dxz + dyz)/2 − dz² is −0.02, with z along the axis of Vzz. These counts move charge from anions to cations, so they compare only between sites with like neighbours, and to about 0.03 electron. A positive imbalance makes Vzz more positive, but uneven p orbitals, which aren't counted, often outweigh it.", "At Hf, Zr, Rh, Al1 and Al2, a coarser mesh of k-points may change the gradient by up to a quarter, or by 0.04 × 10²¹ V/m² where it is small.", "Where the asymmetry is near 1, Vzz's sign and axis say little."]}, "run_times": {"this_property": ["r²SCAN single point with electric field gradients, 2 runs (9 atoms): 21 s (1,260 k-points) and 34 s (2,880 k-points) on 16 vCPUs (AMD EPYC).", "r²SCAN single point (9 atoms, 600 k-points): 50 s on 4 vCPUs (AMD EPYC).", "Together these used 18 vCPU-minutes."]}}